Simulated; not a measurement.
{"formula": "Cu2IrO5", "space_group": "C2/c", "property": "phonon spectrum", "method": {"name": "harmonic phonons by finite displacements in r²SCAN", "program": "The DFT code for the forces and phonopy 4.13 for the interpolation, with our own scripts for the force constants and sums", "known_error": "In our tests on crystals that r²SCAN makes magnetic metals, the highest optical frequency at Γ, without any longitudinal shift, was typically 4% from the measured one and at worst 19% (12 crystals), but it gave a stable ferromagnet (hcp Co) a large imaginary mode in two programs."}, "notes": ["The force constants are from frozen waves at 8 distinct wavevectors, on a superlattice that is at least 10 Å across.", "The k-mesh stands for a supercell 42 Å across, and not the 48 or more that we aim at in a metal, to keep within our limits on one calculation's memory and time.", "Its magnetic state has less symmetry than its space group, as has any distortion that comes with it, which can split modes, and where it makes two kinds of one named point, the softer is listed.", "The electrons are smeared by 0.15 eV, which weakens any anomaly that comes from the Fermi surface.", "The sums over the modes are given whether or not the crystal survives to each temperature, and leave out anharmonicity, thermal expansion, the electrons' part and the spins' part.", "The k-points can move a metal's low modes far: in our tests a denser mesh raised one by half in one metal, and made a large imaginary one real in another.", "The spectrum is that of this magnetic state, and weak moments that the real metal lacks could hide an instability.", "An instability that the Fermi surface causes between the calculated wavevectors could be missed, as could a weak one to a uniform strain.", "The Debye temperature is that of a Debye spectrum with the same mean frequency, and can lie far from the usual one, which rests on the sound waves.", "The dispersion's lines are in the reciprocal axes of the conventional cell, and run from Γ up to the wave that doubles the primitive cell. A point with * is interpolated, which is least sure for the lowest branches, and can make a real mode imaginary. The moments make some equivalent directions unlike. Each line is only one of those, and its indices don't say which.", "Wavevectors q are in the reciprocal axes of the conventional cell.", "The values leave out spin–orbit coupling.", "The remaining notes are on the crystal's structure and ground state.", "r²SCAN binds monovalent Cu in oxides too weakly against divalent Cu and the metal, by about 0.1 eV for each Cu atom in our test against measurement. So it makes Cu₂O unstable against CuO and Cu, though the real one is stable.", "Without a U, r²SCAN can turn an insulating oxide or halide with moments into a metal.", "r²SCAN can give a metal moments that are too large, or that the real one lacks, and can choose the wrong order."], "caution": "Some of these results are doubtful; see the notes after them.", "structure": {"cell": {"a": 9.669, "b": 5.281, "c": 6.977, "beta": 111.84}, "sites": [["Cu", "8f", 0.1281, 0.4767, 0.2183], ["Ir", "4a", 0, 0, 0], ["O", "4e", 0, 0.8306, 0.25], ["O", "8f", 0.0781, 0.3366, 0.4507], ["O", "8f", 0.1899, 0.1389, 0.1454]], "relaxed_in": "r²SCAN", "starting_structure": "a calculated one from the Alexandria database"}, "values": {"has_imaginary_modes": false, "highest_frequency_cm-1": 703, "optical_frequencies_at_gamma_cm-1": [119, 123, 128, 145, 158, 171, 184, 194, 199, 209, 214, 217, 229, 245, 250, 257, 280, 283, 292, 329, 330, 336, 347, 351, 366, 402, 422, 443, 443, 462, 481, 492, 509, 510, 523, 524, 541, 545, 558, 632, 636, 670, 677, 692, 695], "frequencies_at_zone_boundary_cm-1": {"q = (1, 0, 0)": [58, 81, 88, 106, 128, 137, 154, 164, 166, 190, 197, 197, 203, 211, 225, 229, 238, 249, 259, 271, 290, 294, 319, 329, 331, 368, 373, 386, 388, 422, 440, 450, 458, 469, 494, 508, 510, 519, 523, 546, 547, 561, 635, 645, 654, 665, 679, 701], "q = (0, 0, 1/2)": [69, 72, 79, 80, 144, 146, 148, 153, 167, 174, 192, 194, 201, 208, 219, 228, 244, 249, 258, 261, 272, 278, 328, 335, 346, 346, 361, 362, 416, 419, 441, 447, 462, 470, 480, 490, 520, 522, 530, 537, 545, 551, 638, 649, 662, 668, 695, 699], "q = (1/2, 1/2, 0)": [70, 91, 99, 119, 130, 139, 142, 157, 162, 163, 178, 182, 201, 201, 220, 225, 246, 253, 272, 275, 280, 300, 307, 318, 333, 349, 370, 384, 393, 426, 437, 457, 461, 473, 475, 500, 508, 523, 525, 532, 561, 577, 630, 648, 668, 668, 672, 703], "q = (1, 0, 1/2)": [73, 77, 106, 107, 140, 141, 160, 168, 175, 183, 185, 189, 195, 202, 224, 226, 243, 250, 257, 259, 304, 304, 318, 319, 344, 347, 365, 372, 401, 409, 444, 458, 465, 483, 486, 494, 518, 522, 525, 537, 540, 547, 640, 644, 666, 668, 684, 700], "q = (1/2, 1/2, 1/2)": [84, 88, 105, 112, 128, 135, 135, 157, 166, 177, 184, 186, 202, 207, 225, 232, 235, 243, 250, 274, 284, 293, 319, 322, 349, 353, 362, 370, 399, 409, 447, 451, 470, 471, 493, 499, 505, 515, 534, 540, 543, 549, 641, 644, 670, 675, 690, 692]}, "dispersion_cm-1": {"(ζ, 0, 0)": {"ζ = 0": [0, 0, 0, 119, 123, 127, 145, 158, 171, 184, 194, 199, 209, 215, 217, 229, 245, 250, 257, 280, 283, 292, 329, 330, 336, 347, 351, 366, 402, 422, 443, 443, 463, 481, 492, 509, 510, 523, 524, 541, 545, 558, 632, 636, 670, 677, 692, 695], "ζ = 1/2*": [39, 47, 92, 108, 108, 146, 152, 162, 166, 185, 195, 197, 208, 215, 224, 226, 245, 250, 255, 272, 282, 289, 319, 321, 339, 360, 366, 376, 396, 424, 440, 451, 462, 472, 495, 507, 510, 521, 527, 537, 547, 560, 633, 640, 661, 673, 683, 702], "ζ = 1": [58, 81, 88, 106, 128, 137, 154, 164, 166, 190, 197, 197, 203, 211, 225, 229, 238, 249, 259, 271, 290, 294, 319, 329, 331, 368, 373, 386, 388, 422, 440, 450, 458, 469, 494, 508, 510, 519, 523, 546, 547, 561, 635, 645, 654, 665, 679, 701]}, "(0, ζ, 0)": {"ζ = 0": [0, 0, 0, 119, 123, 127, 145, 158, 171, 184, 194, 199, 209, 215, 217, 229, 245, 250, 257, 280, 283, 292, 329, 330, 336, 347, 351, 366, 402, 422, 443, 443, 463, 481, 492, 509, 510, 523, 524, 541, 545, 558, 632, 636, 670, 677, 692, 695], "ζ = 1/2*": [66, 87, 102, 117, 122, 131, 139, 160, 169, 176, 180, 184, 194, 204, 220, 231, 243, 255, 260, 279, 283, 305, 311, 321, 330, 345, 372, 385, 394, 421, 439, 454, 464, 474, 478, 500, 510, 515, 523, 535, 560, 576, 627, 648, 668, 672, 679, 696], "ζ = 1": [58, 81, 88, 106, 128, 137, 154, 164, 166, 190, 197, 197, 203, 211, 225, 229, 238, 249, 259, 271, 290, 294, 319, 329, 331, 368, 373, 386, 388, 422, 440, 450, 458, 469, 494, 508, 510, 519, 523, 546, 547, 561, 635, 645, 654, 665, 679, 701]}, "(0, 0, ζ)": {"ζ = 0": [0, 0, 0, 119, 123, 127, 145, 158, 171, 184, 194, 199, 209, 215, 217, 229, 245, 250, 257, 280, 283, 292, 329, 330, 336, 347, 351, 366, 402, 422, 443, 443, 463, 481, 492, 509, 510, 523, 524, 541, 545, 558, 632, 636, 670, 677, 692, 695], "ζ = 1/4*": [33, 41, 80, 104, 108, 142, 146, 160, 176, 187, 192, 196, 201, 207, 215, 228, 248, 248, 255, 272, 276, 287, 329, 333, 340, 349, 355, 365, 405, 424, 439, 445, 464, 474, 487, 501, 514, 523, 529, 535, 548, 555, 635, 642, 666, 673, 693, 698], "ζ = 1/2": [69, 72, 79, 80, 144, 146, 148, 153, 167, 174, 192, 194, 201, 208, 219, 228, 244, 249, 258, 261, 272, 278, 328, 335, 346, 346, 361, 362, 416, 419, 441, 447, 462, 470, 480, 490, 520, 522, 530, 537, 545, 551, 638, 649, 662, 668, 695, 699]}}, "density_of_states": {"bin_width_cm-1": 40, "percent_of_modes": [0, 2, 6, 7, 10, 9, 8, 6, 6, 6, 4, 6, 8, 8, 1, 2, 7, 4]}, "mean_frequency_cm-1": 354, "mean_frequency_by_element_cm-1": {"Cu": 214, "Ir": 191, "O": 443}, "debye_temperature_of_the_mean_frequency_K": 680, "widest_gap_cm-1": 49, "branch_groups": [{"branches": 42, "range_cm-1": [0, 577], "kinetic_energy_percent": {"O": 58, "Cu": 28, "Ir": 14}}, {"branches": 6, "range_cm-1": [626, 703], "kinetic_energy_percent": {"O": 96}}], "zero_point_energy_meV_per_atom": 65.9, "vibrational_free_energy_meV_per_atom": {"50 K": 66, "100 K": 64, "200 K": 56, "298 K": 40, "600 K": -45, "1000 K": -213}, "vibrational_entropy_J_per_K_mol_atoms": {"50 K": 1.1, "100 K": 4.3, "200 K": 12.1, "298 K": 19.0, "600 K": 34.0, "1000 K": 46.2}, "isochoric_heat_capacity_J_per_K_mol_atoms": {"50 K": 2.5, "100 K": 7.5, "200 K": 15.1, "298 K": 19.2, "600 K": 23.2, "1000 K": 24.3}, "isochoric_specific_heat_at_298_K_J_per_g_K": 0.384, "mean_on_site_force_constant_N_per_m": {"Cu": 204, "Ir": 619, "O": 208}, "rms_displacement_along_one_axis_at_298_K_Å": {"Cu": 0.072, "Ir": 0.059, "O": 0.081}, "rms_displacement_along_one_axis_at_0_K_Å": {"Cu": 0.039, "Ir": 0.026, "O": 0.054}, "rms_displacement_by_axis_at_298_K_Å": {"Cu": {"a": 0.073, "b": 0.073, "c": 0.073}, "Ir": {"a": 0.065, "b": 0.057, "c": 0.056}, "O": {"a": 0.085, "b": 0.079, "c": 0.082}}}, "ground_state": {"method": "r²SCAN", "program": "dft", "energy_above_hull_meV_per_atom": 70, "magnetic_order": "antiferromagnetic"}, "notes_on_the_results": {"notes": ["The zone's boundary is listed only where a wave doubles the cell. The softest mode there has 68% of its kinetic energy on Ir, 18% on Cu and 14% on O, and moves the atoms mostly along c. Ir moves furthest.", "It's calculated as a metal, without LO–TO splitting, so if the real crystal has a gap, the top of each band of modes may be too low.", "The forces are those of its calculated antiferromagnetic order at 0 K.", "The remaining notes are on the crystal's structure and ground state.", "In its magnetic order, a distortion strains the crystal by up to 1.0% and shifts atoms by up to 0.05 Å, which is averaged out in the structure that is given."]}, "run_times": {"this_property": ["r²SCAN single point, 234 runs (spin-polarised): from 61 s (32 atoms, 192 k-points) to 12 min (64 atoms, 96 k-points) on 16 vCPUs (AMD EPYC), summing to 12 h.", "phonopy, phonon spectrum and thermal properties from given force constants (16 atoms): 3 s on 4 vCPUs (Intel Xeon).", "phonopy, phonon density of states from given force constants (16 atoms): 3 s on 4 vCPUs (AMD EPYC).", "phonopy, phonon dispersion from given force constants (16 atoms): 1 s on 4 vCPUs (Intel Xeon).", "Together these used 195 vCPU-hours."]}}